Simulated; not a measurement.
{"formula": "Ca3Zn2P4", "space_group": "C2/m", "property": "electronic permittivity and Born charges", "method": {"name": "HSE06 perturbation theory, with the ions held, on the structure from r²SCAN", "program": "dft", "known_error": "In our tests of HSE06 on 19 crystals without moments, the electronic permittivity was typically 2% from the measured one, and at worst 35% too low."}, "notes": ["HSE06, or a U, can also open a gap in a crystal that is really a metal, and an insulator's response then doesn't apply to it.", "The structure's stability wasn't tested in HSE06."], "caution": "Some of these results are doubtful; see the notes after them.", "values": {"electronic_permittivity": null, "refractive_index": null, "principal_refractive_indices": null, "birefringence": null, "reflectance_below_the_gap": null, "electronic_polarisability_Å3_per_formula_unit": null, "electronic_permittivity_tensor": null, "born_charges_e": null}, "structure": {"cell": {"a": 15.06, "b": 4.046, "c": 6.514, "beta": 112.95}, "sites": [["Ca", "2a", 0, 0, 0], ["Ca", "4i", 0.1421, 0, 0.571], ["Zn", "4i", 0.3286, 0, 0.0287], ["P", "4i", 0.207, 0, 0.198], ["P", "4i", 0.4933, 0, 0.3223]], "relaxed_in": "r²SCAN", "starting_structure": "a calculated one, made by putting other elements into a structure from the Materials Project or the Crystallography Open Database and relaxing it with the learned potential PET-OMat"}, "ground_state": {"method": "r²SCAN", "program": "dft", "energy_above_hull_meV_per_atom": 27, "magnetic_order": "none"}, "notes_on_the_results": {"notes": ["The numbers that follow are only as calculated, and are too unsure to count as results. The response to a field didn't converge with the k-points of our usual mesh, and no finer one was run. In HSE06 the least direct gap is under our limit of 0.3 eV, below which the response to a field may not be converged.", "Electronic permittivity ε∞, with the ions held: 8.67 along b, and from 8.11 to 9.23 in the plane of a and c, with a mean of 8.67. Well below the gap and above the vibrations, the mean gives a refractive index of 2.944, and the birefringence is 0.192.", "Born charges in e, as means over directions: Ca1 +2.69 (principal values +2.21, +2.61 and +3.24), Ca2 +2.52, Zn +1.63 (principal values +1.15, +1.82 and +1.92), P1 −3.09, P2 −2.40 (principal values −2.72, −2.48 and −2.02).", "The crystal has no gap in r²SCAN, and a separate run found one of 0.10 eV in HSE06.", "Where the gap without exact exchange is narrow or closed, as it is here, HSE06's electronic permittivity can be far off.", "The remaining notes are on the crystal's structure and ground state.", "The ground state's bands, in r²SCAN, touch or overlap only slightly, and that functional can close a real gap."]}, "run_times": {"this_property": ["HSE06 single point (9 atoms, 48 k-points): 13 s on 16 vCPUs (AMD EPYC).", "HSE06 DFPT permittivity and Born charges with their ground state (9 atoms, 48 k-points): 16 min on 16 vCPUs (AMD EPYC).", "Together these used 4.2 vCPU-hours."]}}